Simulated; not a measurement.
{"formula": "K4CdP2", "space_group": "R-3m", "property": "refractive index and optical absorption", "method": {"name": "r²SCAN+rVV10 by independent particles, moved to HSE06's gap, without excitons, local fields, phonons or spin–orbit coupling", "program": "dft", "known_error": "In our tests on 54 crystals with direct gaps over 1.2 eV, it missed the refractive index measured below the gap by 3% on average, while Abbe numbers were about a quarter too high, and absorption near the edge was often only half the measured."}, "notes": ["The onsets share the error of HSE06's gap. In our tests on 150 semiconductors to which it gave 1 to 4 eV, HSE06 missed the measured gap by 0.3 eV on average, and was up to about 1 eV too narrow in ionic ones.", "The remaining notes are on the crystal's structure and ground state.", "The gap in r²SCAN+rVV10 is typically 20 to 30% too narrow, by our tests."], "caution": "Some of these results are doubtful; see the notes after them.", "structure": {"cell": {"a": 5.64, "c": 26.948}, "sites": [["K", "6c", 0, 0, 0.2079], ["K", "6c", 0, 0, 0.3925], ["Cd", "3a", 0, 0, 0], ["P", "6c", 0, 0, 0.0887]], "relaxed_in": "r²SCAN+rVV10", "starting_structure": "a calculated one from the Materials Project"}, "values": {"refractive_index_at_long_wavelengths": 2.26, "electronic_permittivity": 5.1, "refractive_index_at_589_nm": 2.72, "refractive_index_at_589_nm_by_polarisation": {"across c": 2.35, "along c": 3.34}, "birefringence_at_long_wavelengths": 0.568, "birefringence_at_589_nm": 0.981, "abbe_number": null, "onset_of_direct_absorption_at_1_per_μm_eV": 2.22, "onset_above_band_gap_eV": 0.69, "onset_of_direct_absorption_at_10_per_μm_eV": 2.6, "direct_absorption_at_589_nm_per_μm": 0.4, "efficiency_of_an_ideal_solar_cell_0.5_μm_thick_by_direct_absorption_percent": 14.0}, "ground_state": {"method": "r²SCAN+rVV10", "program": "dft", "energy_above_hull_meV_per_atom": 0, "magnetic_order": "none"}, "notes_on_the_results": {"notes": ["Every transition is moved up by 0.38 eV, which makes the least direct gap 1.62 eV, as in HSE06. The band gap in HSE06 is 1.52 eV, and without phonons nothing is absorbed between the two.", "The transition across r²SCAN+rVV10's least direct gap, at Γ, is forbidden or nearly so: its Kane energy 2|p|²/m is under 0.01 eV. The first transition at that point whose mean Kane energy is 1 eV or more lies 0.59 eV higher.", "Direct absorption that is under 1 per μm, but can still matter in a thick piece, begins at the least direct gap of 1.62 eV.", "Some polarisation reaches 1 per μm at 2.19 eV, and at 2.40 eV all of them do, a spread of 0.20 eV. By axis, it is first reached at 2.19 eV across c and 2.40 eV along c.", "Up to 9 eV, the mean ε₂, smoothed, has peaks of 8.6 at 2.9 eV and 6.5 at 5.1 eV.", "Light of 589 nm lies above the direct gap, so the index there is the real part of a complex one, which we haven't tested and which can change fast with the wavelength. The mean index rises by 0.7941 from 656 to 486 nm, for an Abbe number of 2.2, which doesn't count, since the crystal absorbs at or near those wavelengths.", "Sunlight (AM1.5G) offers 28.3 mA/cm² above the band gap of 1.52 eV, of which a film 500 nm thick on a mirror, with no reflection at its front, absorbs 12.6 by direct transitions. With only the radiative loss of a perfect absorber with that gap, a film's efficiency would be 14.0%."]}, "run_times": {"this_property": ["HSE06 single point with band energies (7 atoms, 64 k-points, bands at 3 k-points): 15 s on 16 vCPUs (AMD EPYC).", "r²SCAN+rVV10 single point with independent-particle optics, 2 runs (7 atoms, 108 k-points): 17 s (1 k-point for the optics, 13 empty bands) and 3.3 min (43 empty bands) on 4 vCPUs (AMD EPYC).", "Together these used 18 vCPU-minutes."]}}